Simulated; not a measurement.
{"formula": "SrHfO3", "space_group": "I4/mcm", "property": "refractive index and optical absorption", "method": {"name": "r²SCAN by independent particles, moved to HSE06's gap, without excitons, local fields, phonons or spin–orbit coupling", "program": "dft", "known_error": "In our tests on 54 crystals with direct gaps over 1.2 eV, it missed the refractive index measured below the gap by 3% on average, while Abbe numbers were about a quarter too high, and absorption near the edge was often only half the measured."}, "notes": ["The remaining notes are on the crystal's structure and ground state.", "A real form can lie above another if it is made at high pressure or temperature. DFT can also misrank two forms, as r²SCAN puts rutile above anatase, and hcp Co above bcc.", "The gap in r²SCAN is typically 20 to 30% too narrow, by our tests.", "With spin–orbit coupling a gap in r²SCAN is usually too narrow, so it needn't be nearer the real one than the gap without."], "caution": "Some of these results are doubtful; see the notes after them.", "structure": {"cell": {"a": 5.743, "c": 8.294}, "sites": [["Sr", "4b", 0, 0.5, 0.25], ["Hf", "4c", 0, 0, 0], ["O", "4a", 0, 0, 0.25], ["O", "8h", 0.1959, 0.6959, 0]], "relaxed_in": "r²SCAN", "starting_structure": "a calculated one from the Materials Project"}, "values": {"refractive_index_at_long_wavelengths": 1.96, "electronic_permittivity": 3.82, "refractive_index_at_589_nm": 1.99, "refractive_index_at_589_nm_by_polarisation": {"across c": 1.98, "along c": 2.0}, "birefringence_at_long_wavelengths": 0.02, "birefringence_at_589_nm": 0.021, "abbe_number": 44, "onset_of_direct_absorption_at_1_per_μm_eV": 5.88, "onset_above_band_gap_eV": 0.16, "onset_of_direct_absorption_at_10_per_μm_eV": 6.31, "direct_absorption_at_589_nm_per_μm": 0, "efficiency_of_an_ideal_solar_cell_0.5_μm_thick_by_direct_absorption_percent": 0.0}, "ground_state": {"method": "r²SCAN", "program": "dft", "energy_above_hull_meV_per_atom": 7, "magnetic_order": "none"}, "notes_on_the_results": {"notes": ["Every transition is moved up by 1.06 eV, which makes the least direct gap 5.79 eV, as in HSE06. The band gap in HSE06 is 5.72 eV, and without phonons nothing is absorbed between the two.", "The transition across r²SCAN's least direct gap, at Γ, is weak: its Kane energy 2|p|²/m is 0.18 eV, as a mean over polarisations (0.00 across c and 0.55 along c). Several states lie at each end, and the Kane energy is summed over those at one end. The first transition at that point whose mean Kane energy is 1 eV or more lies 0.07 eV higher.", "The polarisations' onsets lie close together: their spread, from where one reaches 1 per μm to where all do, is 0.07 eV.", "Up to 13 eV, the mean ε₂, smoothed, has a peak of 7.1 at 8.7 eV.", "Spin–orbit coupling, which is left out, narrows the least direct gap by 0.14 eV, and may move the onsets by as much.", "The onsets share the error of HSE06's gap. In our tests on crystals other than halides to which it gave 4 to 6 eV, HSE06 missed 14 measured band gaps by 0.4 eV on average, nearly always too narrow, and 28 edges of absorption by as much, either way.", "The remaining notes are on the crystal's structure and ground state.", "The crystal lies 7 meV per atom above another structure of this formula, one from the Materials Project in space group Pnma."]}, "run_times": {"this_property": ["HSE06 single point with band energies (10 atoms, 75 k-points, bands at 2 k-points): 26 s on 16 vCPUs (AMD EPYC).", "r²SCAN single point with independent-particle optics, 2 runs (10 atoms, 5×5×5 k-mesh): 10 s (1 k-point for the optics, 40 empty bands) and 1.8 min (51 empty bands) on 4 vCPUs (Intel Xeon).", "Together these used 15 vCPU-minutes."]}}